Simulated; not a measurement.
{"series": "Exchange of hydroxide, oxide or water for HF, to give M(III) with 2 × fluoride, at a net charge of −1", "what_changes": "the element M", "about": "These values are gathered from the members' own records, and the series may have further members that aren't given here. A pair of members is compared in the methods that have both. The methods disagree on it if two put it in opposite orders, each by more than any stated margin, and it's otherwise too close to tell if one is within that margin. Signs are counted likewise. A percentage is null where the mean size is within the margin. Agreement between methods doesn't show that they're right.", "quantities": [{"quantity": "log₁₀ K of exchange, with 12 outer waters", "methods_and_checks": ["Single points in def2-TZVPD and SMD water, with any CCSD(T) in a local approximation (DLPNO) and near its basis limit, on B3LYP-D4's structures and vibrations of the lowest forms that a learned potential proposed, at 25 °C. Any CCSD(T) has ωB97M-V's outer waters. All methods share their arrangements, which scatter by about 6 kJ/mol a solute, so small differences between members may be chance. We found too few measured constants of this sort to check it. As a rough guide, this is the check of our binding constants. Against 553 binding constants that were measured, or follow from measured constants, ωB97M-V's values with 12 outer waters were 2.5 powers of ten off on average (50% of their mean size), with a mean error of +1.8."], "members": [{"member": "B", "note": "[BF(OH)₃]⁻ + HF ⇌ [BF₂(OH)₂]⁻ + H₂O.", "ωB97M-V": 4.7, "PBE0-D3(BJ)": 4.6, "r²SCAN-D4": 3.4, "CCSD(T)": 4.7}, {"member": "Sb", "note": "[SbF(OH)₃]⁻ + HF ⇌ [SbF₂(OH)₂]⁻ + H₂O.", "ωB97M-V": 6.1, "PBE0-D3(BJ)": 5.0, "r²SCAN-D4": 5.0, "CCSD(T)": 5.6}], "agreement": {"margin": 0.5, "all methods": {"on_each_member's_sign": {"agree": 2, "disagree": 0}, "on_each_pair's_order": {"agree": 0, "disagree": 0, "too_close_to_tell": 1}}, "PBE0-D3(BJ) against ωB97M-V": {"on_each_member's_sign": {"agree": 2, "disagree": 0}, "on_each_pair's_order": {"agree": 0, "disagree": 0, "too_close_to_tell": 1}, "mean_difference": -0.6, "mean_absolute_difference_as_percent_of_the_mean_size": 11.1, "mean_absolute_difference_in_changes_between_members_as_percent_of_their_mean_size": 71.4}, "r²SCAN-D4 against ωB97M-V": {"on_each_member's_sign": {"agree": 2, "disagree": 0}, "on_each_pair's_order": {"agree": 1, "disagree": 0}, "mean_difference": -1.2, "mean_absolute_difference_as_percent_of_the_mean_size": 22.2, "mean_absolute_difference_in_changes_between_members_as_percent_of_their_mean_size": 14.3}, "CCSD(T) against ωB97M-V": {"on_each_member's_sign": {"agree": 2, "disagree": 0}, "on_each_pair's_order": {"agree": 1, "disagree": 0}, "mean_difference": -0.25, "mean_absolute_difference_as_percent_of_the_mean_size": 4.6, "mean_absolute_difference_in_changes_between_members_as_percent_of_their_mean_size": 35.7}}}, {"quantity": "log₁₀ K of exchange, with no outer waters", "methods_and_checks": ["Single points in def2-TZVPD and SMD water, with any CCSD(T) in a local approximation (DLPNO) and near its basis limit, on B3LYP-D4's structures and vibrations of the lowest forms that a learned potential proposed, at 25 °C. Each species' form was chosen by ωB97M-V, allowing for outer waters, and so needn't be its lowest without them, or in another method. We found too few measured constants of this sort to check it. As a rough guide, this is the check of our binding constants. Against 553 binding constants that were measured, or follow from measured constants, ωB97M-V's values with no outer waters were 9.3 powers of ten off on average (185% of their mean size), with a mean error of +9.3."], "members": [{"member": "B", "note": "[BF(OH)₃]⁻ + HF ⇌ [BF₂(OH)₂]⁻ + H₂O.", "ωB97M-V": 9.1, "PBE0-D3(BJ)": 9.0, "r²SCAN-D4": 9.5, "LC-ωPBE-D3(BJ)": 9.1, "CCSD(T)": 9.1}, {"member": "Sb", "note": "[SbF(OH)₃]⁻ + HF ⇌ [SbF₂(OH)₂]⁻ + H₂O.", "ωB97M-V": 10.0, "PBE0-D3(BJ)": 9.7, "r²SCAN-D4": 10.2, "LC-ωPBE-D3(BJ)": 10.3, "CCSD(T)": 9.5}], "agreement": {"margin": 0.5, "all methods": {"on_each_member's_sign": {"agree": 2, "disagree": 0}, "on_each_pair's_order": {"agree": 0, "disagree": 0, "too_close_to_tell": 1}}, "PBE0-D3(BJ) against ωB97M-V": {"on_each_member's_sign": {"agree": 2, "disagree": 0}, "on_each_pair's_order": {"agree": 1, "disagree": 0}, "mean_difference": -0.2, "mean_absolute_difference_as_percent_of_the_mean_size": 2.1, "mean_absolute_difference_in_changes_between_members_as_percent_of_their_mean_size": 22.2}, "r²SCAN-D4 against ωB97M-V": {"on_each_member's_sign": {"agree": 2, "disagree": 0}, "on_each_pair's_order": {"agree": 1, "disagree": 0}, "mean_difference": 0.3, "mean_absolute_difference_as_percent_of_the_mean_size": 3.1, "mean_absolute_difference_in_changes_between_members_as_percent_of_their_mean_size": 22.2}, "LC-ωPBE-D3(BJ) against ωB97M-V": {"on_each_member's_sign": {"agree": 2, "disagree": 0}, "on_each_pair's_order": {"agree": 1, "disagree": 0}, "mean_difference": 0.15, "mean_absolute_difference_as_percent_of_the_mean_size": 1.6, "mean_absolute_difference_in_changes_between_members_as_percent_of_their_mean_size": 33.3}, "CCSD(T) against ωB97M-V": {"on_each_member's_sign": {"agree": 2, "disagree": 0}, "on_each_pair's_order": {"agree": 0, "disagree": 0, "too_close_to_tell": 1}, "mean_difference": -0.25, "mean_absolute_difference_as_percent_of_the_mean_size": 2.6, "mean_absolute_difference_in_changes_between_members_as_percent_of_their_mean_size": 55.6}}}, {"quantity": "the product's shortest bond from the centre to that ligand, in Å", "methods_and_checks": ["B3LYP-D4 in C-PCM water, with no outer waters. Each species' form was chosen by ωB97M-V, allowing for outer waters, and so needn't be its lowest without them, or in another method."], "members": [{"member": "B", "note": "In [BF₂(OH)₂]⁻.", "B3LYP-D4": 1.442}, {"member": "Sb", "note": "In [SbF₂(OH)₂]⁻.", "B3LYP-D4": 2.123}]}]}